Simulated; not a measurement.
{"formula": "Ag2PbO2", "space_group": "C2/c", "property": "band gap", "method": {"name": "HSE06, without phonons or spin–orbit coupling, but for the values that name the coupling", "program": "dft", "known_error": "In our tests on 80 compounds of Cu or Ag, HSE06 missed the measured gap by 0.35 eV on average, and was usually too narrow."}, "notes": ["HSE06's band edges were sought on its k-mesh, at points where the ground state's bands lie at or near their edges, and where its own levels pointed to a narrower gap. So a place that symmetry doesn't fix is usually taken from those bands, and is only rough.", "The change that spin–orbit coupling makes to the gap is from HSE06 made self-consistent with it.", "Coordinates of k are in the reciprocal axes of the conventional cell."], "caution": "The crystal's structure or ground state is in some doubt; see the notes after the results.", "values": {"band_gap_eV": 2.25, "gap_type": "indirect", "valence_top_at": "near k = (0.56, 0, −0.15)", "conduction_bottom_at": "zone-boundary point k = (0, 1, 0)", "least_direct_gap_eV": 2.65, "least_direct_gap_at": "zone-boundary point k = (0, 1, 0)", "band_gap_with_spin_orbit_eV": 2.18, "least_direct_gap_with_spin_orbit_eV": 2.57}, "structure": {"cell": {"a": 9.174, "b": 8.901, "c": 6.084, "beta": 134.66}, "sites": [["Ag", "4a", 0, 0, 0], ["Ag", "4c", 0.25, 0.25, 0], ["Pb", "4e", 0, 0.3811, 0.25], ["O", "8f", 0.1915, 0.4451, 0.1209]], "relaxed_in": "r²SCAN", "starting_structure": "a measured one from the Crystallography Open Database"}, "ground_state": {"method": "r²SCAN", "program": "dft", "energy_above_hull_meV_per_atom": 0, "band_gap_eV": 1.58, "band_gap_with_spin_orbit_eV": 1.51, "magnetic_order": "none"}, "notes_on_the_results": {"notes": ["The remaining notes are on the crystal's structure and ground state.", "Its cell's a ends 6% longer than in the measured structure from which it began, which is beyond the usual error."]}, "run_times": {"this_property": ["HSE06 single point with band energies, 2 runs (10 atoms): 11 s (3×3×3 k-mesh, bands at 2 k-points) and 18 s (60 k-points, bands at 7 k-points) on 16 vCPUs (AMD EPYC).", "HSE06+SOC single point with band energies (10 atoms, 3×3×3 k-mesh, bands at 2 k-points): 1.7 min on 16 vCPUs (AMD EPYC).", "Together these used 35 vCPU-minutes."]}}